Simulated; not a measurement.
{"formula": "LaMnAl3", "space_group": "Pm-3m", "property": "relaxed structure and formation energy", "method": {"name": "r²SCAN", "program": "dft", "known_error": "On magnetic metals in our tests, it missed measured formation enthalpies by 0.08 eV per atom and volumes by 2% on average. Its competing phases and elements may have used any of our builds. Put on one zero, their energies agreed within 0.13 meV per atom in nine of ten, but about one magnetic run in fifty ended in another state."}, "notes": ["A learned potential took the relaxation's first steps, and DFT finished it. No distortion of lower symmetry was looked for, except any that an order of spins or orbitals brings, so the crystal may be unstable against one.", "The hull is built from a list of measured and predicted phases of these elements, in the same method. Most of those were relaxed by a learned potential and then loosely by DFT, which in a few left the potential's cell as it was.", "In our tests the cohesive energies of 22 transition metals missed by 0.4 eV per atom on average, and a compound carries its elements' errors in proportion.", "The formation energy is relative to double hcp La, antiferromagnetic δ-Mn (lower in r²SCAN than its usual form) and fcc Al.", "Our list of phases has no other structure of this formula, so none was compared.", "r²SCAN can give a metal moments that are too large, or that the real one lacks, and can choose the wrong order."], "caution": "Some of these results are doubtful; see the notes after them.", "structure": {"cell": {"a": 4.659}, "sites": [["La", "1a", 0, 0, 0], ["Mn", "1b", 0.5, 0.5, 0.5], ["Al", "3c", 0, 0.5, 0.5]], "relaxed_in": "r²SCAN", "before_relaxation": {"source": "a calculated one from the Alexandria database", "space_group": "Pm-3m", "cell": {"a": 4.628}, "sites": [["La", "1a", 0, 0, 0], ["Mn", "1b", 0.5, 0.5, 0.5], ["Al", "3c", 0, 0.5, 0.5]]}}, "values": {"formation_energy_eV_per_atom": -0.308, "energy_above_hull_meV_per_atom": 147, "cohesive_energy_eV_per_atom": 3.89, "band_gap_eV": 0.0, "states_at_fermi_level_per_eV_per_atom": 0.27, "unenhanced_sommerfeld_coefficient_mJ_per_K2_per_mol_of_atoms": 0.63, "density_g_per_cm3": 4.51, "volume_Å3_per_atom": 20.22, "magnetic_order": "antiferromagnetic", "kind_of_order_is_decided_in_this_method": true, "net_moment_μB_per_formula_unit": 0.0, "dimensions_of_bonding": 3, "is_polar": false, "nearest_neighbours_Å": {"Mn–Al": 2.33, "La–Al": 3.29}, "neighbours": {"La": "12 Al at 3.29 Å [cuboctahedron]", "Mn": "6 Al at 2.33 Å [octahedron]", "Al": "2 Mn at 2.33 Å (180° apart), 4 La at 3.29 Å and 8 Al at 3.29 Å"}, "lowest_mixture_of_other_formulas": [{"formula": "LaAl2", "space_group": "Fd-3m", "share_of_atoms": 0.6, "formation_energy_eV_per_atom": -0.541, "structure_is_from": "the Materials Project"}, {"formula": "MnAl", "space_group": "P4/mmm", "share_of_atoms": 0.4, "formation_energy_eV_per_atom": -0.324, "structure_is_from": "the Materials Project"}], "energy_above_that_mixture_meV_per_atom": 147}, "notes_on_the_results": {"notes": ["The states at the Fermi level are averaged over about 0.1 eV. Its bands overlap so little that this average may be what gives it most of them, so they and the Sommerfeld coefficient are only rough.", "It has no gap, as the valence and conduction bands overlap, by at least 0.13 eV."]}, "run_times": {"relaxation_and_ground_state": ["The learned potential PET-OMat, first guess at the structure, which DFT may not use (5 atoms): 8 s on 4 vCPUs (AMD EPYC).", "r²SCAN single point, 12 runs: from 6 s (5 atoms, 500 k-points, light settings) to 17 s (10 atoms, 250 k-points, spin-polarised, light settings) on 4 vCPUs (Intel Xeon), summing to 1.9 min.", "r²SCAN relaxation, 6 runs (5 atoms, 500 k-points, spin-polarised): from 15 s (4 steps) to 26 s (6 steps) on 4 vCPUs (Intel Xeon), summing to 1.9 min.", "r²SCAN relaxation (10 atoms, 6×6×6 k-mesh, spin-polarised, 5 steps): 12 s on 16 vCPUs (Intel Xeon).", "r²SCAN single point with band energies, 2 runs (10 atoms, 432 k-points, spin-polarised): 8 s (bands at 45 k-points) and 11 s (bands at 145 k-points) on 16 vCPUs (Intel Xeon).", "r²SCAN single point with band energies (10 atoms, 432 k-points, bands at 20 k-points, spin-polarised): 18 s on 4 vCPUs (Intel Xeon).", "Together these used 25 vCPU-minutes."]}}